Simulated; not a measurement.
{"material": "amorphous Ge₄₄Se₅₆", "family": "infrared chalcogenide glasses", "design": {"base": "Ge", "second": "Se", "second_percent": 56, "third": null, "third_percent": 0, "fourth": null, "fourth_percent": 0}, "nominal_atomic_percent": {"Ge": 44.0, "Se": 56.0}, "method": "One cell of this glass, which learned potentials quenched from the melt and DFT then relaxed. One cell's values scatter about the glass's. The melts were cooled under a load, which was chosen to bring six trial glasses near their measured densities. So fast a quench leaves more disorder than a real glass has, and the composition may really crystallise or unmix. VASP then calculated the cells in r²SCAN+rVV10 at one k-point, without spin. A cell counts as relaxed if no force is over 0.15 eV/Å. A learned potential proposes how the ions follow a strain or a field, and directions in which it slides are pinned. That can leave one cell's modulus a fifth too high. The moduli are Voigt's averages, an upper bound. Neighbours are counted within 0.4 Å of the sum of their covalent radii but not across four-membered rings, and their means are over the atoms. The mean bond length averages each kind of bond's median. The formation energy is from the elements' crystals and molecules, whose runs had their own cutoff and k-meshes, with no correction. The electrons' responses are plain r²SCAN's. The spectrum is of independent electrons on a finer mesh, with the empty bands raised by HSE06's shift. Tauc's line is fitted where α is 100,000 to 400,000 per cm. The index is at 1550 nm, from that spectrum alone. The index leaves out the defects' absorption, below the Tauc gap or under 0.25 eV in r²SCAN. A nearly gapless cell's index can be a fifth from the others'.", "check_against_measurements": {"summary": "Against measurements on chalcogenide films and glasses, this method's mean error, and its root-mean-square error in a change, were: density 3% low and 4% (32 cases, and 1 with no value); Young's modulus 14% low and 20% (32 cases); index 7% high and 11% (18 cases); dielectric constant κ 4% high and 24% (8 cases, and 2 with no value); Tauc gap 22% low and 29% (27 cases). Over amorphous materials of all sorts, they were 1% high and 2% for 50 bond lengths, and 1% high and 13% for 53 coordination numbers. Between like materials the Tauc gap did no better than predicting no change. There were too few cases to judge dielectric constant κ. No formation energy or thermal conductivity was compared.", "properties": {"density": {"bar": "met", "least_change_taken_as_resolved": "10%"}, "Young's modulus": {"bar": "missed, with an error in a change of 20%, against a bar of 13% and 44% for predicting no change", "least_change_taken_as_resolved": "22%"}, "refractive index": {"bar": "missed, with an error in a change of 11%, against a bar of 3.5% and 22% for predicting no change", "least_change_taken_as_resolved": "13%"}, "mean bond length": {"bar": "missed, with an error in a change of 2.7% among films, against a bar of 2% and 22% for predicting no change", "least_change_taken_as_resolved": "4%"}, "mean coordination number": {"bar": "missed, with an error in a change of 13% (15% among films), against a bar of 10% and 69% for predicting no change", "least_change_taken_as_resolved": "17%"}}, "failed": {"Tauc gap, between like materials": "an error in a change of 29%, against a bar of 9% and 24% for predicting no change"}}, "atoms_in_the_cell": {"Ge": 44, "Se": 56}, "density_g_per_cm3": 4.58, "youngs_modulus_gpa": 22.116, "mean_coordination": 2.88, "mean_bond_length_angstrom": 2.454, "formation_energy_ev_per_atom": -0.156, "bulk_modulus_gpa": 17.514, "shear_modulus_gpa": 8.575, "failures": [], "structure_from_the_learned_potential": {"cubic_cell_side_angstrom": 13.963, "positions_angstrom": {"Ge": [[6.873, 11.644, 11.334], [7.382, 10.099, 2.747], [0.911, 9.151, 5.886], [11.632, 13.046, 6.493], [1.905, 0.694, 10.621], [6.669, 3.584, 12.545], [11.021, 5.155, 1.127], [10.121, 2.793, 12.668], [3.337, 11.4, 11.129], [5.538, 6.769, 3.097], [2.443, 11.524, 7.839], [7.722, 1.731, 3.638], [2.8, 3.844, 9.749], [7.553, 0.397, 0.552], [5.793, 12.059, 3.276], [0.866, 3.206, 1.485], [13.276, 2.553, 6.867], [13.483, 9.858, 2.571], [7.198, 9.083, 5.097], [9.683, 11.161, 8.508], [4.059, 13.022, 1.701], [10.764, 9.912, 0.668], [6.888, 13.035, 7.136], [9.904, 11.218, 2.755], [12.794, 2.175, 13.052], [6.535, 3.593, 9.665], [5.178, 2.616, 6.669], [9.471, 5.378, 10.743], [2.336, 11.307, 0.809], [12.814, 13.591, 9.762], [3.515, 5.631, 0.34], [13.902, 5.986, 7.27], [8.621, 8.815, 8.341], [9.626, 8.829, 11.868], [3.141, 10.039, 2.845], [7.966, 4.389, 6.155], [10.113, 12.911, 12.344], [11.04, 3.165, 3.891], [12.628, 13.064, 3.973], [4.0, 7.928, 12.298], [4.375, 2.091, 0.741], [8.917, 6.031, 4.413], [1.757, 3.007, 7.493], [2.188, 8.108, 9.163]], "Se": [[3.969, 1.711, 10.26], [10.593, 3.375, 10.328], [6.284, 13.886, 4.813], [12.104, 11.413, 8.314], [7.586, 9.204, 10.688], [9.439, 8.182, 5.283], [0.142, 11.978, 1.798], [1.887, 12.928, 12.279], [1.646, 4.972, 6.015], [8.84, 12.85, 10.069], [8.667, 5.064, 12.99], [4.303, 7.504, 9.994], [13.122, 2.146, 4.452], [6.097, 3.539, 4.627], [11.323, 5.542, 3.805], [12.042, 4.547, 7.403], [13.261, 4.529, 13.863], [4.866, 12.208, 9.598], [1.091, 13.687, 8.55], [4.739, 4.525, 8.092], [12.922, 7.936, 6.331], [5.532, 6.403, 13.294], [7.053, 1.658, 7.774], [3.163, 1.473, 6.235], [2.926, 8.486, 6.938], [5.125, 0.024, 13.624], [6.277, 3.392, 1.078], [4.604, 10.203, 12.791], [7.701, 5.75, 9.275], [5.739, 7.127, 5.387], [4.986, 8.794, 1.903], [1.354, 8.459, 3.565], [1.439, 10.201, 10.087], [6.643, 9.907, 7.28], [10.985, 7.219, 10.776], [0.255, 1.016, 0.649], [0.147, 2.274, 10.845], [7.722, 6.24, 2.279], [11.853, 10.465, 4.223], [9.236, 12.323, 6.396], [3.578, 5.43, 2.703], [2.771, 3.469, 13.493], [10.538, 13.521, 2.71], [0.713, 11.446, 6.0], [12.584, 8.337, 1.042], [4.078, 11.131, 4.733], [8.313, 12.062, 13.835], [1.987, 7.212, 13.346], [9.46, 2.385, 5.508], [3.37, 1.202, 2.665], [10.399, 2.781, 1.647], [8.996, 8.385, 0.115], [11.62, 1.054, 7.998], [11.272, 10.607, 12.214], [8.034, 1.396, 12.26], [0.503, 6.502, 9.544]]}}, "structure_relaxed_by_dft": {"cubic_cell_side_angstrom": 14.03, "positions_angstrom": {"Ge": [[6.906, 11.938, 11.33], [7.471, 10.05, 2.629], [1.114, 9.231, 6.04], [11.815, 13.168, 6.478], [1.823, 0.678, 10.629], [6.22, 4.106, 12.641], [10.76, 4.717, 0.625], [10.31, 2.961, 12.742], [3.272, 11.376, 11.199], [5.605, 6.78, 3.162], [1.58, 11.415, 8.48], [7.721, 1.639, 3.755], [2.76, 3.871, 9.722], [7.593, 0.503, 0.436], [5.988, 12.077, 3.232], [0.739, 3.187, 1.428], [13.239, 2.623, 6.895], [13.774, 9.919, 2.666], [7.317, 9.158, 5.059], [10.007, 11.24, 8.577], [4.272, 12.97, 1.536], [10.989, 10.032, 0.701], [7.272, 12.837, 7.219], [10.118, 11.165, 2.928], [12.746, 2.152, 13.006], [6.535, 3.865, 9.536], [5.055, 2.663, 6.707], [9.427, 5.529, 10.621], [2.565, 11.189, 0.666], [12.744, 13.751, 9.774], [3.414, 5.621, 0.565], [13.982, 6.059, 7.29], [8.733, 8.977, 8.487], [9.792, 8.978, 11.911], [3.292, 10.057, 2.803], [7.783, 4.451, 6.055], [10.177, 13.179, 12.315], [10.964, 3.224, 3.921], [12.821, 13.216, 4.011], [3.632, 8.163, 12.612], [4.455, 2.07, 0.809], [8.952, 6.042, 4.431], [1.66, 3.066, 7.471], [2.293, 7.858, 9.542]], "Se": [[3.882, 1.663, 10.267], [10.751, 3.574, 10.46], [6.394, 13.775, 4.97], [12.402, 11.509, 8.22], [7.72, 9.455, 10.807], [9.498, 8.189, 5.376], [0.487, 11.966, 1.821], [1.723, 12.948, 12.225], [1.576, 5.012, 5.961], [9.399, 13.172, 9.894], [8.287, 5.538, 12.691], [4.254, 6.998, 10.436], [13.04, 2.171, 4.486], [5.952, 3.373, 4.565], [11.24, 5.563, 3.794], [12.08, 4.656, 7.441], [13.239, 4.42, 13.78], [4.018, 11.929, 9.075], [0.932, 13.886, 8.518], [4.607, 4.646, 8.025], [13.106, 8.073, 6.379], [5.449, 6.325, 13.634], [6.776, 1.764, 8.057], [3.04, 1.542, 6.184], [2.968, 8.573, 7.365], [5.157, 0.141, 13.545], [6.445, 3.241, 1.117], [5.026, 10.844, 12.687], [8.096, 5.672, 8.692], [5.765, 7.287, 5.445], [5.129, 8.761, 1.87], [1.549, 8.5, 3.691], [1.621, 9.526, 11.187], [6.794, 10.211, 7.229], [10.975, 7.384, 10.606], [0.012, 0.997, 0.593], [14.013, 2.209, 10.837], [7.776, 6.328, 2.319], [12.161, 10.576, 4.323], [9.548, 12.149, 6.295], [3.671, 5.395, 2.924], [2.824, 3.437, 13.68], [10.59, 13.515, 2.934], [1.117, 11.562, 5.986], [12.76, 8.441, 1.172], [4.167, 11.278, 4.633], [8.179, 12.109, 13.496], [1.7, 6.961, 13.849], [9.384, 2.493, 5.596], [3.429, 0.975, 2.616], [10.333, 2.536, 1.767], [9.333, 8.375, 0.086], [11.564, 1.135, 7.973], [11.436, 10.689, 12.308], [8.439, 1.469, 12.292], [0.446, 6.365, 9.604]]}}, "run_times": ["melt and quench on a learned NEP in LAMMPS, and an anneal on PET-MAD-S 1.6, 6 runs (100 atoms): 723 to 1,231 s each on 4 vCPUs (AMD EPYC, Intel Xeon).", "r²SCAN+rVV10 relaxation in VASP, 6 runs (100 atoms): 414 to 1,139 s each on 16 vCPUs (AMD EPYC, Intel Xeon).", "r²SCAN response to a field in VASP, 4 runs (100 atoms): 1,394 to 2,604 s each on 16 vCPUs (AMD EPYC, Intel Xeon).", "r²SCAN+rVV10 force constants in VASP, 4 runs (100 atoms): 352 to 466 s each on 16 vCPUs (Intel Xeon).", "r²SCAN+rVV10 elastic constants in VASP, 6 runs (100 atoms): 584 to 890 s each on 16 vCPUs (AMD EPYC, Intel Xeon).", "HSE06 levels in VASP, 4 runs (100 atoms): 144 to 190 s each on 16 vCPUs (AMD EPYC, Intel Xeon).", "r²SCAN optical spectrum in VASP, 4 runs (100 atoms): 378 to 600 s each on 16 vCPUs (AMD EPYC, Intel Xeon)."]}